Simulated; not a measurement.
{"pair": "Ca–Re", "atomic_numbers": [20, 75], "series": ["Short-range repulsion between Ca and another atom", "Short-range repulsion between Re and another atom"], "about": "The energy of two neutral atoms as they're pushed together, over that of the separate atoms in the same method. It sets how an ion scatters and slows in plasma etching, sputtering and implantation. Each value is that of the lowest electronic state found with the nuclei at rest. A real collision can be too fast to stay in that state, and can eject electrons, and in a solid the neighbours change the last few eV.", "method": "All-electron calculations in PySCF, spin-unrestricted, with scalar relativity (spin-free X2C), Gaussian nuclei, density fitting and no spin–orbit coupling. The basis is Dyall's uncontracted all-electron triple-zeta one, to which we added even-tempered diffuse functions, and d and f functions in its gaps. It has no counterpoise correction. Of the functionals, r²SCAN is the main one, and only ωB97M-V has a term for dispersion.", "search": "At each distance r²SCAN searched the spins and the numbers of filled σ, π, δ and φ orbitals, in the like double-zeta basis, with real orbitals and the symmetry C2v. It moved one electron at a time, tried the neighbouring distances' configurations and orbitals, and tried opposite spins on the two atoms. The other methods ranked up to twelve of its configurations within 2 eV of its lowest, in that basis. Its own lowest few and each of theirs were then run in the triple-zeta basis, where each method gives its lowest. They all start from r²SCAN's orbitals, so they can miss a state that it puts higher or lacks, as where Hartree–Fock would part the two spins further, or slide into another of the same symmetry. No solution's stability was tested, so one may be a saddle point, and too high. For each free atom, up to eight within 2 eV were run in every method. A d-block atom was also run from every high-spin filling of its s and d orbitals, and of their hybrids. Under about 100 eV, Hartree–Fock then made a like search of its own for the pair, and gives the lower of its two results. MP2 and CCSD(T) weren't run on that search's states.", "correlated_methods": "CCSD(T) is unrestricted MP2 in the triple-zeta basis, plus the difference between CCSD(T) and MP2 in the double-zeta one, without its highest empty orbitals. For the pair it's the lowest over the configurations that are lowest in r²SCAN, ωB97M-V or MP2. A run with an amplitude over 0.6 has broken down, and isn't counted, for the pair or for an atom. CCSD(T) also needs the same Hartree–Fock determinant in both bases. So under 100 eV it isn't given where a jump in the difference between their MP2 correlation energies suggests otherwise, as at about 0.2% of points. MP2 and CCSD(T) correlate the outer 15 of the 95 electrons, and are given only at distances where a gap still lies between those and the rest. In MP2 tests of four heavy pairs that freeze shallow shells, that raised the repulsion by up to 4% at 20 to 110 eV, and by up to 16% at a few eV.", "formulas": "ZBL, Kr–C and Molière aren't calculations of this pair. They're the general screened Coulomb formulas that simulators of sputtering and implantation use, with the last two on Firsov's screening length, as in SDTrimSP's manual (Mutzke et al., report IPP 2019-02).", "numerical_checks": "A sample of 89 pairs was searched again, about twice as widely. Atoms with open d shells are the hardest to search, and there is one such atom in 39 of those pairs, and two in 14. Of the sample's 1845 distances, the second search was over 0.05 eV lower at 5 (at worst by 0.08 eV, for Mg–La at 2.2 Å, or 4% of its energy of 2.11 eV), and the first at 4 (at worst by 0.12 eV, for Br–Zr at 2 Å, or 7.1% of its energy of -1.67 eV). At 24 test geometries of 12 pairs, a much finer grid, exact integrals on the same density, and dropping fewer nearly dependent functions each moved r²SCAN's repulsion by at most 0.004 eV, and at most 0.7%.", "lab_check": "This sort of pair hasn't been checked against measurements, which we have only for pairs of noble gases. Pairs of noble gases missed our check against 26 curves of 14 pairs, which were fitted to the scattering of fast beams between 1954 and 1974, and mostly come from one review (Leonas, Sov. Phys. Usp. 15, 266 (1973)). At the middles of those curves, from 0.4 to 78 eV, r²SCAN's closest approach is off by a mean 5.4% (the mark was 5%, the signed mean is +3.7% and the worst 13%), CCSD(T)'s by 5.4% and the ZBL formula's by 9.7%. In its changes between pairs, of a mean 0.61 Å, r²SCAN is off by 21% (the mark was a third), with the right sign in 219 of the 222 over 0.1 Å.", "doubts": ["All the methods lack spin–orbit coupling, which is strong in Re. In rough tests of six pairs with W, Pt, Pb or Bi (smeared r²SCAN without spin, in the double-zeta basis), it raised the repulsion by 8 to 48% at 2 to 5 eV, and moved it by up to 5% near 35 eV, and by at most 0.6% over 200 eV. So the last few eV are probably too low, and the free atom's spin needn't be the real one's."], "free_atoms_in_r²SCAN": {"Ca": {"spin": 0, "highest_filled_level_eV": -3.83}, "Re": {"spin": 5, "highest_filled_level_eV": -4.91}}, "energies_eV": [{"distance_Å": 0.3, "r²SCAN": 8541.0, "LDA": 8523.5, "PBE0": 8537.3, "ωB97M-V": 8541.7, "Hartree–Fock": 8546.1, "ZBL": 9287.4, "Kr–C": 8655.3, "Molière": 9199.5}, {"distance_Å": 0.35, "r²SCAN": 5707.8, "LDA": 5692.6, "PBE0": 5705.0, "ωB97M-V": 5708.9, "Hartree–Fock": 5714.0, "ZBL": 6229.2, "Kr–C": 5786.0, "Molière": 6434.9}, {"distance_Å": 0.4, "r²SCAN": 3920.6, "LDA": 3907.6, "PBE0": 3918.6, "ωB97M-V": 3921.7, "Hartree–Fock": 3926.8, "ZBL": 4323.9, "Kr–C": 3994.0, "Molière": 4641.4}, {"distance_Å": 0.45, "r²SCAN": 2746.9, "LDA": 2736.3, "PBE0": 2745.7, "ωB97M-V": 2748.2, "Hartree–Fock": 2752.8, "ZBL": 3084.9, "Kr–C": 2829.4, "Molière": 3421.7}, {"distance_Å": 0.5, "r²SCAN": 1972.5, "LDA": 1963.5, "PBE0": 1972.0, "ωB97M-V": 1974.0, "Hartree–Fock": 1978.9, "ZBL": 2250.8, "Kr–C": 2047.9, "Molière": 2563.3}, {"distance_Å": 0.6, "r²SCAN": 1088.4, "LDA": 1081.3, "PBE0": 1088.6, "ωB97M-V": 1090.2, "Hartree–Fock": 1096.1, "ZBL": 1262.4, "Kr–C": 1129.7, "Molière": 1488.4}, {"distance_Å": 0.7, "r²SCAN": 632.5, "LDA": 626.7, "PBE0": 633.1, "ωB97M-V": 634.6, "Hartree–Fock": 641.4, "MP2": 636.6, "CCSD(T)": 637.9, "ZBL": 746.2, "Kr–C": 657.0, "Molière": 891.7}, {"distance_Å": 0.8, "r²SCAN": 373.1, "LDA": 368.2, "PBE0": 373.9, "ωB97M-V": 375.2, "Hartree–Fock": 382.4, "MP2": 376.8, "CCSD(T)": 378.4, "ZBL": 458.6, "Kr–C": 397.2, "Molière": 546.0}, {"distance_Å": 0.9, "r²SCAN": 224.9, "LDA": 220.8, "PBE0": 225.7, "ωB97M-V": 226.9, "Hartree–Fock": 234.0, "MP2": 227.9, "CCSD(T)": 229.7, "ZBL": 290.6, "Kr–C": 247.1, "Molière": 339.8}, {"distance_Å": 1.0, "r²SCAN": 138.4, "LDA": 134.9, "PBE0": 139.3, "ωB97M-V": 140.6, "Hartree–Fock": 147.8, "MP2": 140.8, "CCSD(T)": 142.9, "ZBL": 188.8, "Kr–C": 157.0, "Molière": 214.1}, {"distance_Å": 1.1, "r²SCAN": 86.94, "LDA": 83.83, "PBE0": 87.79, "ωB97M-V": 89.0, "Hartree–Fock": 95.91, "MP2": 89.01, "CCSD(T)": 91.05, "ZBL": 125.4, "Kr–C": 101.4, "Molière": 136.3}, {"distance_Å": 1.2, "r²SCAN": 55.25, "LDA": 52.42, "PBE0": 56.05, "ωB97M-V": 57.22, "Hartree–Fock": 63.87, "MP2": 57.0, "CCSD(T)": 58.96, "ZBL": 84.92, "Kr–C": 66.28, "Molière": 87.46}, {"distance_Å": 1.3, "r²SCAN": 34.73, "LDA": 32.21, "PBE0": 35.49, "ωB97M-V": 36.55, "Hartree–Fock": 42.89, "MP2": 36.3, "CCSD(T)": 38.11, "ZBL": 58.53, "Kr–C": 43.75, "Molière": 56.52}, {"distance_Å": 1.4, "r²SCAN": 21.37, "LDA": 19.07, "PBE0": 22.11, "ωB97M-V": 23.13, "Hartree–Fock": 29.15, "MP2": 22.73, "CCSD(T)": 24.41, "ZBL": 40.99, "Kr–C": 29.1, "Molière": 36.75}, {"distance_Å": 1.5, "r²SCAN": 12.92, "LDA": 10.82, "PBE0": 13.64, "ωB97M-V": 14.62, "Hartree–Fock": 20.26, "MP2": 14.14, "CCSD(T)": 15.64, "ZBL": 29.14, "Kr–C": 19.48, "Molière": 24.02}, {"distance_Å": 1.6, "r²SCAN": 7.723, "LDA": 5.801, "PBE0": 8.454, "ωB97M-V": 9.367, "Hartree–Fock": 14.19, "MP2": 8.878, "CCSD(T)": 10.19, "ZBL": 20.99, "Kr–C": 13.1, "Molière": 15.76}, {"distance_Å": 1.8, "r²SCAN": 2.455, "LDA": 0.902, "PBE0": 3.09, "ωB97M-V": 3.915, "Hartree–Fock": 7.886, "MP2": 4.146, "CCSD(T)": 4.62, "ZBL": 11.29, "Kr–C": 6.008, "Molière": 6.87}, {"distance_Å": 2.0, "r²SCAN": 0.316, "LDA": -0.892, "PBE0": 1.013, "ωB97M-V": 1.83, "Hartree–Fock": 5.094, "MP2": 2.337, "CCSD(T)": 2.33, "ZBL": 6.314, "Kr–C": 2.791, "Molière": 3.031}, {"distance_Å": 2.2, "r²SCAN": -0.533, "LDA": -1.449, "PBE0": 0.191, "ωB97M-V": 1.04, "Hartree–Fock": 3.466, "MP2": 1.883, "CCSD(T)": 1.426, "ZBL": 3.642, "Kr–C": 1.31, "Molière": 1.351}, {"distance_Å": 2.4, "r²SCAN": -0.789, "LDA": -1.507, "PBE0": -0.064, "ωB97M-V": 0.805, "Hartree–Fock": 2.186, "MP2": 1.18, "CCSD(T)": 1.045, "ZBL": 2.152, "Kr–C": 0.62, "Molière": 0.607}], "closest_approach": {"about": "The turning point of a head-on collision with that energy in the centre-of-mass frame, by interpolating each method's energies.", "values": [{"energy_eV": 1, "distance_Å": {"r²SCAN": 1.914, "LDA": 1.793, "PBE0": 2.002, "ωB97M-V": 2.223, "ZBL": 2.704, "Kr–C": 2.272, "Molière": 2.275}, "formulas'_errors_in_%_of_r²SCAN's_distance": {"ZBL": 41.3, "Kr–C": 18.7, "Molière": 18.9}, "of_the_methods_but_Hartree–Fock": {"spread_in_%_of_r²SCAN's_distance": 22.4, "against_ZBL": "all stop the atoms closer together"}}, {"energy_eV": 3, "distance_Å": {"r²SCAN": 1.768, "LDA": 1.689, "PBE0": 1.806, "ωB97M-V": 1.866, "Hartree–Fock": 2.266, "MP2": 1.898, "CCSD(T)": 1.92, "ZBL": 2.273, "Kr–C": 1.981, "Molière": 2.003}, "formulas'_errors_in_%_of_r²SCAN's_distance": {"ZBL": 28.5, "Kr–C": 12.0, "Molière": 13.2}, "of_the_methods_but_Hartree–Fock": {"spread_in_%_of_r²SCAN's_distance": 13.1, "against_ZBL": "all stop the atoms closer together"}}, {"energy_eV": 10, "distance_Å": {"r²SCAN": 1.55, "LDA": 1.513, "PBE0": 1.565, "ωB97M-V": 1.585, "Hartree–Fock": 1.713, "MP2": 1.573, "CCSD(T)": 1.605, "ZBL": 1.841, "Kr–C": 1.669, "Molière": 1.709}, "formulas'_errors_in_%_of_r²SCAN's_distance": {"ZBL": 18.7, "Kr–C": 7.7, "Molière": 10.3}, "of_the_methods_but_Hartree–Fock": {"spread_in_%_of_r²SCAN's_distance": 5.9, "against_ZBL": "all stop the atoms closer together"}}, {"energy_eV": 30, "distance_Å": {"r²SCAN": 1.331, "LDA": 1.314, "PBE0": 1.336, "ωB97M-V": 1.343, "Hartree–Fock": 1.392, "MP2": 1.341, "CCSD(T)": 1.354, "ZBL": 1.491, "Kr–C": 1.392, "Molière": 1.448}, "formulas'_errors_in_%_of_r²SCAN's_distance": {"ZBL": 12.1, "Kr–C": 4.6, "Molière": 8.8}, "of_the_methods_but_Hartree–Fock": {"spread_in_%_of_r²SCAN's_distance": 3.0, "against_ZBL": "all stop the atoms closer together"}}, {"energy_eV": 100, "distance_Å": {"r²SCAN": 1.07, "LDA": 1.063, "PBE0": 1.071, "ωB97M-V": 1.074, "Hartree–Fock": 1.09, "MP2": 1.074, "CCSD(T)": 1.079, "ZBL": 1.157, "Kr–C": 1.103, "Molière": 1.17}, "formulas'_errors_in_%_of_r²SCAN's_distance": {"ZBL": 8.2, "Kr–C": 3.1, "Molière": 9.4}, "of_the_methods_but_Hartree–Fock": {"spread_in_%_of_r²SCAN's_distance": 1.5, "against_ZBL": "all stop the atoms closer together"}}, {"energy_eV": 300, "distance_Å": {"r²SCAN": 0.843, "LDA": 0.84, "PBE0": 0.843, "ωB97M-V": 0.844, "Hartree–Fock": 0.849, "MP2": 0.845, "CCSD(T)": 0.846, "ZBL": 0.893, "Kr–C": 0.858, "Molière": 0.927}, "formulas'_errors_in_%_of_r²SCAN's_distance": {"ZBL": 6.0, "Kr–C": 1.9, "Molière": 10.0}, "of_the_methods_but_Hartree–Fock": {"spread_in_%_of_r²SCAN's_distance": 0.7, "against_ZBL": "all stop the atoms closer together"}}, {"energy_eV": 1000, "distance_Å": {"r²SCAN": 0.615, "LDA": 0.614, "PBE0": 0.615, "ωB97M-V": 0.615, "Hartree–Fock": 0.617, "ZBL": 0.643, "Kr–C": 0.622, "Molière": 0.677}, "formulas'_errors_in_%_of_r²SCAN's_distance": {"ZBL": 4.6, "Kr–C": 1.1, "Molière": 10.1}, "of_the_methods_but_Hartree–Fock": {"spread_in_%_of_r²SCAN's_distance": 0.3, "against_ZBL": "all stop the atoms closer together"}}, {"energy_eV": 3000, "distance_Å": {"r²SCAN": 0.4373, "LDA": 0.4368, "PBE0": 0.4372, "ωB97M-V": 0.4373, "Hartree–Fock": 0.4376, "ZBL": 0.4543, "Kr–C": 0.4413, "Molière": 0.4725}, "formulas'_errors_in_%_of_r²SCAN's_distance": {"ZBL": 3.9, "Kr–C": 0.9, "Molière": 8.0}, "of_the_methods_but_Hartree–Fock": {"spread_in_%_of_r²SCAN's_distance": 0.1, "against_ZBL": "all stop the atoms closer together"}}]}, "momentum_transfer_cross_section": {"about": "The classical scattering integral of 1 − cos θ over the impact area, at that energy in the centre-of-mass frame, by our own quadrature. A calculated curve counts only where it's positive, so the pair's attraction is left out. The nuclear stopping is the energy that the moving atom loses to one at rest, integrated over the impact area, and so is that area times half its loss in a head-on collision. It's for the elements' mean masses, and leaves out electronic stopping.", "values": [{"energy_eV": 100, "area_Å²": {"r²SCAN": 4.14, "LDA": 4.09, "PBE0": 4.15, "ZBL": 4.9, "Kr–C": 4.41, "Molière": 4.89}, "formulas'_errors_in_%_of_r²SCAN's_area": {"ZBL": 18.2, "Kr–C": 6.5, "Molière": 18.0}, "nuclear_stopping": {"Ca on Re": {"energy_in_the_laboratory_eV": 122, "eV_Å²": {"r²SCAN": 147.0, "ZBL": 174.0}}, "Re on Ca": {"energy_in_the_laboratory_eV": 565, "eV_Å²": {"r²SCAN": 682.0, "ZBL": 806.0}}}}, {"energy_eV": 300, "area_Å²": {"r²SCAN": 2.63, "LDA": 2.61, "PBE0": 2.64, "ZBL": 2.99, "Kr–C": 2.75, "Molière": 3.17}, "formulas'_errors_in_%_of_r²SCAN's_area": {"ZBL": 13.4, "Kr–C": 4.6, "Molière": 20.2}, "nuclear_stopping": {"Ca on Re": {"energy_in_the_laboratory_eV": 365, "eV_Å²": {"r²SCAN": 280.0, "ZBL": 317.0}}, "Re on Ca": {"energy_in_the_laboratory_eV": 1694, "eV_Å²": {"r²SCAN": 1300.0, "ZBL": 1470.0}}}}, {"energy_eV": 1000, "area_Å²": {"r²SCAN": 1.47, "LDA": 1.46, "PBE0": 1.47, "ZBL": 1.61, "Kr–C": 1.5, "Molière": 1.78}, "formulas'_errors_in_%_of_r²SCAN's_area": {"ZBL": 9.6, "Kr–C": 2.2, "Molière": 21.0}, "nuclear_stopping": {"Ca on Re": {"energy_in_the_laboratory_eV": 1215, "eV_Å²": {"r²SCAN": 520.0, "ZBL": 570.0}}, "Re on Ca": {"energy_in_the_laboratory_eV": 5646, "eV_Å²": {"r²SCAN": 2420.0, "ZBL": 2650.0}}}}, {"energy_eV": 3000, "area_Å²": {"r²SCAN": 0.771, "LDA": 0.769, "PBE0": 0.771, "ZBL": 0.837, "Kr–C": 0.787, "Molière": 0.924}, "formulas'_errors_in_%_of_r²SCAN's_area": {"ZBL": 8.6, "Kr–C": 2.1, "Molière": 19.8}, "nuclear_stopping": {"Ca on Re": {"energy_in_the_laboratory_eV": 3646, "eV_Å²": {"r²SCAN": 820.0, "ZBL": 890.0}}, "Re on Ca": {"energy_in_the_laboratory_eV": 16938, "eV_Å²": {"r²SCAN": 3810.0, "ZBL": 4130.0}}}}]}, "electronic_states": {"about": "In r²SCAN. The screening is the energy as a share of the bare nuclei's repulsion. The spin is the excess of electrons with one spin over those with the other, or 2S. Where S² is well over S(S + 1), the determinant mixes several spin states, and its spin needn't be the true ground state's. Other methods' spins are given where their lowest configuration's differs. A dipole is positive if the second atom's end is. The next configuration's energy is over the lowest's, and is given only where one that was run lies within 1 eV. It has to differ in its numbers of σ, π, δ or φ electrons, or of doubly filled orbitals.", "values": [{"distance_Å": 0.3, "screening": 0.119, "electrons": "35 σ, 40 π, 16 δ, 4 φ", "spin": 1, "S²": 0.76, "highest_filled_level_eV": -4.6, "dipole_D": 1.67, "starts_tried": 5}, {"distance_Å": 0.35, "screening": 0.0925, "electrons": "35 σ, 40 π, 16 δ, 4 φ", "spin": 1, "S²": 0.76, "highest_filled_level_eV": -4.67, "dipole_D": 1.81, "starts_tried": 5}, {"distance_Å": 0.4, "screening": 0.0726, "electrons": "35 σ, 40 π, 16 δ, 4 φ", "spin": 1, "S²": 0.76, "highest_filled_level_eV": -4.29, "dipole_D": 1.54, "starts_tried": 5}, {"distance_Å": 0.45, "screening": 0.0572, "electrons": "35 σ, 40 π, 16 δ, 4 φ", "spin": 1, "S²": 0.76, "highest_filled_level_eV": -4.0, "dipole_D": 0.85, "starts_tried": 5}, {"distance_Å": 0.5, "screening": 0.0457, "electrons": "35 σ, 40 π, 16 δ, 4 φ", "spin": 1, "S²": 0.76, "highest_filled_level_eV": -3.9, "dipole_D": -0.2, "starts_tried": 5}, {"distance_Å": 0.6, "screening": 0.0302, "electrons": "35 σ, 40 π, 16 δ, 4 φ", "spin": 1, "S²": 0.75, "highest_filled_level_eV": -3.92, "dipole_D": -1.12, "starts_tried": 5}, {"distance_Å": 0.7, "screening": 0.0205, "electrons": "35 σ, 40 π, 16 δ, 4 φ", "spin": 1, "S²": 0.75, "highest_filled_level_eV": -4.34, "dipole_D": -0.79, "starts_tried": 6}, {"distance_Å": 0.8, "screening": 0.0138, "electrons": "35 σ, 40 π, 16 δ, 4 φ", "spin": 1, "S²": 0.76, "highest_filled_level_eV": -5.27, "dipole_D": -0.08, "starts_tried": 6}, {"distance_Å": 0.9, "screening": 0.00937, "electrons": "35 σ, 40 π, 16 δ, 4 φ", "spin": 1, "S²": 0.76, "highest_filled_level_eV": -5.6, "dipole_D": 0.84, "next_configuration_eV": 0.31, "starts_tried": 6}, {"distance_Å": 1.0, "screening": 0.00641, "electrons": "36 σ, 39 π, 16 δ, 4 φ", "spin": 1, "S²": 0.75, "highest_filled_level_eV": -4.92, "dipole_D": 0.58, "starts_tried": 11}, {"distance_Å": 1.1, "screening": 0.00443, "electrons": "36 σ, 39 π, 16 δ, 4 φ", "spin": 1, "S²": 0.76, "highest_filled_level_eV": -4.6, "dipole_D": 0.66, "starts_tried": 11}, {"distance_Å": 1.2, "screening": 0.00307, "electrons": "36 σ, 39 π, 16 δ, 4 φ", "spin": 1, "S²": 0.76, "highest_filled_level_eV": -4.43, "dipole_D": 0.34, "next_configuration_eV": 0.3, "starts_tried": 17}, {"distance_Å": 1.3, "screening": 0.00209, "electrons": "36 σ, 40 π, 15 δ, 4 φ", "spin": 1, "S²": 0.75, "highest_filled_level_eV": -4.34, "dipole_D": -0.22, "next_configuration_eV": 0.43, "starts_tried": 14}, {"distance_Å": 1.4, "screening": 0.00139, "electrons": "36 σ, 40 π, 15 δ, 4 φ", "spin": 1, "S²": 0.75, "highest_filled_level_eV": -3.75, "dipole_D": -0.93, "starts_tried": 14}, {"distance_Å": 1.5, "screening": 0.000897, "electrons": "36 σ, 40 π, 15 δ, 4 φ", "spin": 1, "S²": 0.76, "highest_filled_level_eV": -3.22, "dipole_D": -1.66, "spin_in_other_methods": {"Hartree–Fock": 3}, "starts_tried": 14}, {"distance_Å": 1.6, "screening": 0.000572, "electrons": "36 σ, 40 π, 15 δ, 4 φ", "spin": 1, "S²": 0.76, "highest_filled_level_eV": -2.88, "dipole_D": -2.41, "spin_in_other_methods": {"Hartree–Fock": 3}, "next_configuration_eV": 0.44, "starts_tried": 19}, {"distance_Å": 1.8, "screening": 0.000205, "electrons": "37 σ, 40 π, 14 δ, 4 φ", "spin": 3, "S²": 3.83, "highest_filled_level_eV": -3.53, "dipole_D": -5.52, "next_configuration_eV": 0.57, "starts_tried": 21}, {"distance_Å": 2.0, "screening": 2.93e-05, "electrons": "37 σ, 40 π, 14 δ, 4 φ", "spin": 3, "S²": 3.9, "highest_filled_level_eV": -3.82, "dipole_D": -5.6, "next_configuration_eV": 0.87, "starts_tried": 27}, {"distance_Å": 2.2, "screening": -5.43e-05, "electrons": "37 σ, 40 π, 14 δ, 4 φ", "spin": 3, "S²": 3.98, "highest_filled_level_eV": -3.34, "dipole_D": -5.49, "spin_in_other_methods": {"Hartree–Fock": 5}, "next_configuration_eV": 0.58, "starts_tried": 16}, {"distance_Å": 2.4, "screening": -8.76e-05, "electrons": "37 σ, 40 π, 14 δ, 4 φ", "spin": 3, "S²": 4.16, "highest_filled_level_eV": -2.9, "dipole_D": -5.66, "spin_in_other_methods": {"ωB97M-V": 5, "Hartree–Fock": 5, "MP2": 5, "CCSD(T)": 5}, "next_configuration_eV": 0.41, "starts_tried": 22}]}, "convergence_with_the_basis": [{"distance_Å": 0.45, "r²SCAN_eV": {"double_zeta": 2774.9, "triple_zeta": 2746.9, "quadruple_zeta": 2743.7}, "triple_over_quadruple_in_%": 0.1}, {"distance_Å": 0.8, "r²SCAN_eV": {"double_zeta": 383.3, "triple_zeta": 373.1, "quadruple_zeta": 371.7}, "triple_over_quadruple_in_%": 0.4}, {"distance_Å": 1.3, "r²SCAN_eV": {"double_zeta": 36.36, "triple_zeta": 34.73, "quadruple_zeta": 34.38}, "triple_over_quadruple_in_%": 1.0}, {"distance_Å": 1.8, "r²SCAN_eV": {"double_zeta": 2.788, "triple_zeta": 2.455, "quadruple_zeta": 2.406}, "triple_over_quadruple_in_%": 2.0}], "against_VASP": {"about": "How close VASP's PAW files can come. These are other runs than those above: r²SCAN without spin and with Fermi smearing of 0.3 eV, for the pair and its atoms, so that both codes treat spin and occupations alike. The values are free energies. VASP had its PBE-made files, a cubic box of 11 Å and the stated cutoff. Its error is against PySCF with all electrons, and includes those of its frozen cores, its overlapping spheres, its cutoff and its box, and that of PySCF's basis. The box's reached 3.5% in tests with Cs, at 3 eV. VASP's error is given as a percentage only where the all-electron repulsion is over 3 eV. A null is a run that didn't converge or finish, as VASP's may not where its spheres overlap far.", "values": [{"distance_Å": 1.0, "all_electrons_eV": 135.2, "VASP_eV": {"Ca_pv and Re at 400 eV": 78.59, "Ca_sv and Re_pv at 400 eV": 160.7, "Ca_sv_GW and Re_sv_GW at 900 eV": 150.7}, "error_in_%": {"Ca_pv and Re at 400 eV": -41.9, "Ca_sv and Re_pv at 400 eV": 18.8, "Ca_sv_GW and Re_sv_GW at 900 eV": 11.4}}, {"distance_Å": 1.1, "all_electrons_eV": 83.78, "VASP_eV": {"Ca_pv and Re at 400 eV": 50.99, "Ca_sv and Re_pv at 400 eV": 108.3, "Ca_sv_GW and Re_sv_GW at 900 eV": 94.07}, "error_in_%": {"Ca_pv and Re at 400 eV": -39.1, "Ca_sv and Re_pv at 400 eV": 29.3, "Ca_sv_GW and Re_sv_GW at 900 eV": 12.3}}, {"distance_Å": 1.2, "all_electrons_eV": 51.97, "VASP_eV": {"Ca_pv and Re at 400 eV": 32.77, "Ca_sv and Re_pv at 400 eV": 70.09, "Ca_sv_GW and Re_sv_GW at 900 eV": 57.59}, "error_in_%": {"Ca_pv and Re at 400 eV": -36.9, "Ca_sv and Re_pv at 400 eV": 34.9, "Ca_sv_GW and Re_sv_GW at 900 eV": 10.8}}, {"distance_Å": 1.3, "all_electrons_eV": 31.57, "VASP_eV": {"Ca_pv and Re at 400 eV": 20.3, "Ca_sv and Re_pv at 400 eV": 43.44, "Ca_sv_GW and Re_sv_GW at 900 eV": 34.19}, "error_in_%": {"Ca_pv and Re at 400 eV": -35.7, "Ca_sv and Re_pv at 400 eV": 37.6, "Ca_sv_GW and Re_sv_GW at 900 eV": 8.3}}, {"distance_Å": 1.4, "all_electrons_eV": 18.35, "VASP_eV": {"Ca_pv and Re at 400 eV": 11.63, "Ca_sv and Re_pv at 400 eV": 25.28, "Ca_sv_GW and Re_sv_GW at 900 eV": 19.37}, "error_in_%": {"Ca_pv and Re at 400 eV": -36.6, "Ca_sv and Re_pv at 400 eV": 37.8, "Ca_sv_GW and Re_sv_GW at 900 eV": 5.6}}, {"distance_Å": 1.5, "all_electrons_eV": 9.918, "VASP_eV": {"Ca_pv and Re at 400 eV": 5.949, "Ca_sv and Re_pv at 400 eV": 13.49, "Ca_sv_GW and Re_sv_GW at 900 eV": 10.27}, "error_in_%": {"Ca_pv and Re at 400 eV": -40.0, "Ca_sv and Re_pv at 400 eV": 36.1, "Ca_sv_GW and Re_sv_GW at 900 eV": 3.5}}, {"distance_Å": 1.6, "all_electrons_eV": 4.699, "VASP_eV": {"Ca_pv and Re at 400 eV": 2.466, "Ca_sv and Re_pv at 400 eV": 6.4, "Ca_sv_GW and Re_sv_GW at 900 eV": 4.825}, "error_in_%": {"Ca_pv and Re at 400 eV": -47.5, "Ca_sv and Re_pv at 400 eV": 36.2, "Ca_sv_GW and Re_sv_GW at 900 eV": 2.7}}, {"distance_Å": 1.8, "all_electrons_eV": -0.246, "VASP_eV": {"Ca_pv and Re at 400 eV": -0.718, "Ca_sv and Re_pv at 400 eV": 0.216, "Ca_sv_GW and Re_sv_GW at 900 eV": -0.221}}, {"distance_Å": 2.0, "all_electrons_eV": -1.918, "VASP_eV": {"Ca_pv and Re at 400 eV": -1.86, "Ca_sv and Re_pv at 400 eV": -1.704, "Ca_sv_GW and Re_sv_GW at 900 eV": -1.93}}, {"distance_Å": 2.2, "all_electrons_eV": -2.564, "VASP_eV": {"Ca_pv and Re at 400 eV": -2.419, "Ca_sv and Re_pv at 400 eV": -2.473, "Ca_sv_GW and Re_sv_GW at 900 eV": -2.587}}]}, "run_times": ["a free atom's levels in PySCF, in r²SCAN and then Hartree–Fock, to choose its frozen core, 2 runs (1 atoms): 3 to 19 s each on 16 vCPUs (AMD EPYC).", "all-electron runs of a free atom in PySCF: a search of its configurations in r²SCAN, and then LDA, PBE0, ωB97M-V, Hartree–Fock, MP2 and CCSD(T), 2 runs (1 atoms): 25 to 161 s each on 16 vCPUs (AMD EPYC, Intel Xeon).", "all-electron runs of the pair at each distance in PySCF: a search of its configurations in r²SCAN, and then LDA, PBE0, ωB97M-V, Hartree–Fock, MP2 and CCSD(T) (2 atoms): 5,354 s on 32 vCPUs (Intel Xeon).", "a search of the pair's configurations, in all-electron Hartree–Fock in PySCF (2 atoms): 5,444 s on 16 vCPUs (Intel Xeon).", "all-electron runs of a free atom in PySCF, from each high-spin filling of its s and d orbitals: r²SCAN, LDA, PBE0, ωB97M-V, Hartree–Fock, MP2 and CCSD(T) (1 atoms): 150 s on 16 vCPUs (AMD EPYC).", "all-electron r²SCAN single points without spin in PySCF, of the pair and its atoms (2 atoms): 224 s on 16 vCPUs (AMD EPYC)."]}